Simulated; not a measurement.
{"formula": "RbC4O2N2H3S", "space_group": "C2/m", "property": "band gap", "method": {"name": "HSE06, without phonons or spin–orbit coupling, but for the values that name the coupling", "program": "dft", "known_error": "In our tests on 150 semiconductors to which it gave 1 to 4 eV, HSE06 missed the measured gap by 0.3 eV on average, and was up to about 1 eV too narrow in ionic ones."}, "notes": ["HSE06's band edges were sought on its k-mesh, at points where the ground state's bands lie at or near their edges, and where its own levels pointed to a narrower gap. So a place that symmetry doesn't fix is usually taken from those bands, and is only rough.", "Coordinates of k are in the reciprocal axes of the conventional cell."], "values": {"band_gap_eV": 3.97, "gap_type": "indirect, but nearly direct", "valence_top_at": "zone-boundary point k = (0, 1, 0)", "conduction_bottom_at": "near k = (0, 0.33, 0)", "least_direct_gap_eV": 3.99, "least_direct_gap_at": "near k = (0, 0.44, 0)", "band_gap_with_spin_orbit_eV": 3.97}, "structure": {"cell": {"a": 7.691, "b": 11.765, "c": 7.581, "beta": 100.38}, "sites": [["Rb", "4g", 0, 0.2501, 0], ["C", "4i", 0.1763, 0, 0.7187], ["C", "4i", 0.2737, 0, 0.3825], ["C", "8j", 0.2075, 0.1032, 0.6396], ["O", "8j", 0.197, 0.2003, 0.7077], ["N", "8j", 0.2447, 0.4025, 0.5295], ["H", "4i", 0.1381, 0, 0.8487], ["H", "8j", 0.2258, 0.3268, 0.5931], ["S", "4i", 0.3151, 0, 0.1709]], "relaxed_in": "r²SCAN", "starting_structure": "a measured one from the Crystallography Open Database"}, "ground_state": {"method": "r²SCAN", "program": "dft", "energy_above_hull_meV_per_atom": 78, "band_gap_eV": 3.24, "magnetic_order": "none"}, "notes_on_the_results": {"notes": ["Spin–orbit coupling doesn't change the gap in r²SCAN on this structure, and so is taken not to change HSE06's."]}, "run_times": {"this_property": ["HSE06 single point with band energies (26 atoms, 18 k-points, bands at 6 k-points): 24 s on 16 vCPUs (AMD EPYC).", "r²SCAN+SOC single point with band energies (26 atoms, 30 k-points, with a search for the band edges over many further k-points): 19 s on 16 vCPUs (AMD EPYC).", "Together these used 11 vCPU-minutes.", "Of these, the runs added for a study of the band edges with spin–orbit coupling (methods run: r²SCAN+SOC) used 5.1 vCPU-minutes.", "A calculation may also rest on runs that weren't added for it."]}}